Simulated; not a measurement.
{"formula": "HfCo2Cu", "space_group": "P4/mmm", "property": "magnetocrystalline anisotropy and orbital moments", "method": {"name": "r²SCAN with spin–orbit coupling, in the projected form, by second variation, summed by tetrahedra, without the spins' canting", "program": "dft", "known_error": "On 20 ferromagnetic metals in our tests, given their measured structures and orders, it had the measured easy direction for 16 and the anisotropy constant within a factor of two for 10, but another order can reverse its sign. r²SCAN has no unique form for spins that can tilt. On 60 random magnets with small cells, in the DFT code but with smearing, older PAW data and coarser k-meshes, the spin–orbit part in its multicollinear form, which we trust less, differed from the projected form's by a median of 21%, and had the other sign for 6."}, "notes": ["With so heavy an element, second variation can be a third off a self-consistent result.", "The anisotropy is for 0 K, and includes the dipolar energy. We haven't tested the orbital moments against measurements.", "The remaining notes are on the crystal's structure and ground state.", "r²SCAN puts the magnetic metals Cr, Fe and Co too low in energy beside many of their compounds, so one that has been made can seem unstable, most of all where that element is among its competing phases.", "r²SCAN can give a metal moments that are too large, or that the real one lacks, and can choose the wrong order."], "values": {"anisotropy_constant_MJ_per_m3": 1.94, "anisotropy_energy_meV_per_magnetic_atom": 0.31, "easy_axis": "c", "direction_is_clear_of_the_k_point_error": true, "spin_magnetisation_T": 0.2, "orbital_moments_μB": {"spins along c": {"Hf": -0.014, "Co": 0.032}, "spins along a": {"Hf": -0.016, "Co": 0.046}}}, "structure": {"cell": {"a": 3.824, "c": 3.508}, "sites": [["Hf", "1a", 0, 0, 0], ["Co", "2e", 0, 0.5, 0.5], ["Cu", "1c", 0.5, 0.5, 0]], "relaxed_in": "r²SCAN", "starting_structure": "a calculated one from the Alexandria database"}, "ground_state": {"method": "r²SCAN", "program": "dft", "energy_above_hull_meV_per_atom": 159, "magnetic_order": "ferromagnetic"}, "notes_on_the_results": {"notes": ["Spin–orbit coupling is added to the collinear state by second variation. In r²SCAN the spin moments within atomic spheres are Hf −0.19, Co 0.74, Cu −0.04 μB.", "The easy axis is c. Spins at right angles to it, along a, cost 0.311 meV per magnetic atom more, so K = 1.94 MJ/m³, to within about 0.04 from the k-points and how they are summed.", "In meV per magnetic atom, the energy along a less that along c is made of +0.301 from spin–orbit coupling in second variation with smearing, +0.013 from removing the smearing and −0.004 from the dipolar fields between the atoms (without a sample's shape). Half the change in each element's spin–orbit energy is Hf +0.242, Co −0.111, Cu +0.018. That splits what two elements cause together equally between them, and would add up to the first part if second order were exact. Here the shares add up to +0.150, which is far from it, so they are at best a rough guide to which element causes the anisotropy.", "Orbital moments are means over a site's atoms, projected on orthogonalised (Löwdin) atomic orbitals, in second variation, and positive where parallel to the atom's spin.", "The anisotropy field 2|K|/M would be 24.9 T and the hardness 7.97, but no field, magnetic hardness or energy product is given as a value where μ₀M is under 0.2 T.", "The dipolar part is summed over the spin density of the run without spin–orbit coupling. It leaves out each atom's field on itself, taking an atom to be all the points that lie nearest to it.", "In its projected form, r²SCAN sees the spin density only along the direction that is being tested, so a tilt of the spins away from that direction has no exchange field. Symmetry lets the spins cant when they lie along some of these directions. The projected form leaves out the energy of that canting, which can exceed the whole anisotropy, and reverse its sign.", "By the DFT code's own check, second variation's spin–orbit part may be off even in sign, through terms of higher order in the coupling or too coarse a k-mesh.", "The finest k-mesh has 18,522 points. The directions' energies are summed on it by tetrahedra, which have no smearing but converge more slowly with the k-mesh. The density, the spin and orbital moments and the elements' shares have a Gaussian smearing of 0.1 eV. The PAW data and the cutoff, of 561 eV, are the defaults of the DFT code."]}, "run_times": {"this_property": ["r²SCAN single point (4 atoms, 686 k-points, spin-polarised): 23 s on 4 vCPUs (Intel Xeon).", "NumPy and SciPy, dipolar sum over the spin density: 2 s on 4 vCPUs (Intel Xeon).", "r²SCAN single point with force-theorem magnetic anisotropy, continued from the converged state, 2 runs (4 atoms, 686 k-points, spin-polarised): 2.8 min (5,488-point k-mesh for the non-self-consistent bands) and 5.4 min (18,522-point k-mesh for the non-self-consistent bands) on 4 vCPUs (Intel Xeon).", "Together these used 34 vCPU-minutes."]}}